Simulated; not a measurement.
{"formula": "Ge3O4", "space_group": "P4_2/mbc", "property": "point defect", "of": {"defect": "Cl on O's site", "site": ["O", "8g", 0.3318, 0.8318, 0.25]}, "method": {"name": "HSE06 supercell at one k-point, with the atoms held where r²SCAN left them after a search in PBEsol, and corrected for its size", "program": "VASP 6.6.1, with our DFT code for the band gap and the permittivities, and pydefect 0.10.1 for the correction"}, "notes": ["Charges from +1 to −1 were calculated, in a supercell of 56 atoms whose images lie 9.8 Å apart. There, at one mean-value k-point, away from Γ, VASP relaxed twelve defect structures with PBEsol, and then, with r²SCAN, the best at each charge that the defect held. A relaxation stops, often at its first step in the second functional, once it is predicted to gain under 4 meV more in the first or 8 meV in the second, and that gain is counted. One that runs out of steps may have up to 50 meV left. The size correction (after Kumagai and Oba) uses a static permittivity of 12.1 to 15.7 by axis. Of two sites it is on the one that is lowest at a charge of +1, by 0.45 eV in PBEsol. Its other charges were started only there, and on another site its levels may differ.", "Only the nearest neighbours are listed, so longer bonds may be left out.", "The remaining notes are on the crystal's structure and ground state.", "The gap in r²SCAN is typically 20 to 30% too narrow, by our tests."], "caution": "Some of these results are doubtful; see the notes after them.", "structure": {"cell": {"a": 8.042, "c": 5.641}, "sites": [["Ge", "4d", 0, 0.5, 0.25], ["Ge", "8h", 0.1479, 0.1674, 0], ["O", "8g", 0.3318, 0.8318, 0.25], ["O", "8h", 0.1023, 0.6203, 0]], "relaxed_in": "r²SCAN", "starting_structure": "a guess, made by putting other elements into another crystal's structure, and relaxing or resizing it with learned potentials"}, "values": {"host_band_gap_eV": 3.18, "stable_charges": [1, 0, -1], "transition_levels": [{"charges": "+1/0", "above_valence_band_eV": 2.33, "below_conduction_band_eV": 0.85}, {"charges": "0/-1", "above_valence_band_eV": 2.55, "below_conduction_band_eV": 0.63}]}, "ground_state": {"method": "r²SCAN", "program": "our DFT code", "energy_above_hull_meV_per_atom": 100, "magnetic_order": "none"}, "notes_on_the_results": {"notes": ["VASP then ran HSE06 on four of the defect's structures and on the perfect cell, with the atoms held. Those are the states that were stable in r²SCAN or might become so, and the hybrid hasn't tested any other charge. The valence-band top is the perfect cell's highest level, moved by r²SCAN's step from its k-point to the true top, and the gap of 3.2 eV is HSE06's by our DFT code.", "As the Fermi level rises through the gap, the defect's charge goes from +1 to 0, then −1. (+1/0) lies 2.33 eV above the valence-band top and 0.85 eV below the conduction-band bottom. (0/−1) lies 2.55 eV above the valence-band top and 0.63 eV below the conduction-band bottom.", "Counting from the valence-band top, the study from r²SCAN's energies, in the same gap, has (+1/0) at 2.23 eV; (0/−1) at 2.49 eV.", "At a charge of +1, it has 3 Ge at 2.38 to 2.43 Å and 4 O at 2.73 to 2.82 Å, where O had 3 Ge at 1.91 to 1.94 Å and 4 O at 2.62 to 2.88 Å, and lies 0.3 Å off the site. At a charge of 0, with one unpaired electron and 54% of the atoms' spin on one Ge, it has 3 Ge at 2.33 to 2.75 Å and 3 O at 2.77 Å, where O had 3 Ge at 1.91 to 1.94 Å and 3 O at 2.62 to 2.88 Å, and lies 0.5 Å off the site. At a charge of −1, it has 2 Ge at 2.31 to 2.41 Å and 3 O at 2.79 Å, where O had 3 Ge at 1.91 to 1.94 Å and 3 O at 2.62 to 2.88 Å (of which 1 Ge is now 2.93 Å away), and lies 0.6 Å off the site.", "The charge 0 is stable by only 0.11 eV, which is within this method's error, so it may not be stable at all. HSE06 often makes so wide a gap too narrow, by a few tenths of an eV or, in the widest, by over 2 eV, so levels may lie further from one edge or both than is given, and one just inside the true gap may be missed.", "The remaining notes are on the crystal's structure and ground state.", "Learned potentials relaxed some other structures of this formula and put them higher, and DFT didn't calculate them, so one may still be lower."], "on_the_method": {"known_error": "Twenty donors' levels were 0.13 eV from measured ones on average, but the eight deeper than 0.1 eV were 0.3 off and the worst 1.2."}}, "run_times": {"this_property": ["Our DFT code, r²SCAN single point (28 atoms, 24 k-points): 11 s on 4 vCPUs (AMD EPYC).", "Our DFT code, HSE06 single point with band energies (28 atoms, 36 k-points, bands at 1 k-point): 1.9 min on 16 vCPUs (AMD EPYC).", "Our DFT code, r²SCAN single point with band energies (28 atoms, 54 k-points, bands at 4 k-points): 18 s on 4 vCPUs (AMD EPYC).", "Our DFT code, r²SCAN DFPT Γ-point phonons, permittivity and Born charges with their ground state (28 atoms, 48 k-points, further k-points of its own for the field's response): 1.8 min on 16 vCPUs (AMD EPYC).", "pydefect, finite-size charge corrections, 17 runs: 2 s each on 4 vCPUs (AMD EPYC), summing to 34 s.", "Its runs, timed or not, include those on the perfect crystal, and the semilocal search for the defect's structures."]}}